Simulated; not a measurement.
{"formula": "Tl3BS3", "space_group": "P2_1/m", "property": "Bader charges", "method": {"name": "r²SCAN, with Bader's analysis of the density", "program": "our DFT code", "known_error": "In our tests on over 100 crystals, our DFT code's and VASP's mean charges of an element differed by 0.01 e in the median, and by about 0.3 e at most, in perchlorates, where our DFT code's match a calculation with all the electrons."}, "notes": ["A Bader charge is not an oxidation state: in a salt it's usually smaller, and in an alloy it also counts how the atoms share the space.", "Our own script averages the atoms' charges, and gives any maximum of the density on a bond between two like atoms of a non-metal or metalloid to those atoms.", "The values leave out spin–orbit coupling.", "The remaining notes are on the crystal's structure and ground state.", "The gap in r²SCAN is typically 20 to 30% too narrow, by our tests.", "With spin–orbit coupling a gap in r²SCAN is usually too narrow, so it needn't be nearer the real one than the gap without."], "values": {"mean_charges_e": {"Tl": 0.6, "B": 1.74, "S": -1.18}, "mean_basin_volumes_Å3": {"Tl": 30.5, "B": 4.2, "S": 28.8}}, "structure": {"cell": {"a": 5.581, "b": 9.807, "c": 6.716, "beta": 97.71}, "sites": [["Tl", "2e", 0.1675, 0.25, 0.0168], ["Tl", "4f", 0.2772, 0.5517, 0.6728], ["B", "2e", 0.6102, 0.25, 0.7393], ["S", "2e", 0.3252, 0.25, 0.5713], ["S", "4f", 0.2497, 0.5881, 0.178]], "relaxed_in": "r²SCAN", "starting_structure": "a measured one from the Crystallography Open Database"}, "ground_state": {"method": "r²SCAN", "program": "our DFT code", "energy_above_hull_meV_per_atom": 0, "magnetic_order": "none"}, "run_times": {"this_property": ["Our DFT code, r²SCAN single point with Bader charges (14 atoms, 120 k-points): 12 s on 16 vCPUs (AMD EPYC)."]}}